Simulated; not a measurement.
{"formula": "Na5Hf2F13", "space_group": "C2/m", "property": "infrared spectrum", "method": {"name": "r²SCAN, from the harmonic vibrations at Γ and the Born charges", "program": "dft", "known_error": "In our tests of r²SCAN on 200 measured infrared and Raman lines of 41 crystals, half of the frequencies were within 1.6% and nine in ten within 7%, soft ones worst, but no intensity was compared with a measurement."}, "notes": ["By symmetry, the optical modes are 15Ag + 12Bg, seen in Raman spectra alone; and 13Au + 17Bu, seen in infrared spectra alone.", "Only a few kinds of bond are examined in naming a mode's motion, so it may also stretch others.", "The lines are at their harmonic, transverse frequencies. Stability away from Γ wasn't calculated. Intensities are areas, averaged over directions and for a mole of the formula as it's written. A relative one has the largest as 100, and is null where symmetry forbids the line. Brackets give the direction of the field that is absorbed. Only the main shares of the kinetic energy are given.", "The values leave out spin–orbit coupling.", "The remaining notes are on the crystal's structure and ground state.", "The gap of a halide in r²SCAN is typically 25 to 35% too narrow, by our tests."], "caution": "Some of these results are doubtful; see the notes after them.", "values": {"infrared_active_lines": 30, "strongest_line_cm-1": 458, "its_intensity_km_per_mol": 465, "total_intensity_km_per_mol": 4107, "highest_polar_longitudinal_frequency_cm-1": 596, "lines": [{"frequency_cm-1": 53, "symmetry": "Au (∥ b)", "relative_intensity": 0, "raman_active": false, "kinetic_energy": "F 87%", "motion": "bends Hf₂F₁₃ groups"}, {"frequency_cm-1": 69, "symmetry": "Bg", "relative_intensity": null, "raman_active": true, "kinetic_energy": "F 56%, Hf 41%", "motion": "turns Hf₂F₁₃ groups"}, {"frequency_cm-1": 73, "symmetry": "Au (∥ b)", "relative_intensity": 12, "raman_active": false, "kinetic_energy": "F 88%", "motion": "bends Hf₂F₁₃ groups"}, {"frequency_cm-1": 83, "symmetry": "Ag", "relative_intensity": null, "raman_active": true, "kinetic_energy": "Hf 62%, F 25%", "motion": "turns Hf₂F₁₃ groups"}, {"frequency_cm-1": 96, "symmetry": "Bu (⊥ b)", "relative_intensity": 11, "raman_active": false, "kinetic_energy": "Na 95%"}, {"frequency_cm-1": 100, "symmetry": "Bg", "relative_intensity": null, "raman_active": true, "kinetic_energy": "F 87%", "motion": "bends Hf₂F₁₃ groups"}, {"frequency_cm-1": 107, "symmetry": "Au (∥ b)", "relative_intensity": 0, "raman_active": false, "kinetic_energy": "F 96%", "motion": "bends Hf₂F₁₃ groups"}, {"frequency_cm-1": 114, "symmetry": "Bg", "relative_intensity": null, "raman_active": true, "kinetic_energy": "F 85%", "motion": "turns Hf₂F₁₃ groups"}, {"frequency_cm-1": 120, "symmetry": "Au (∥ b)", "relative_intensity": 0, "raman_active": false, "kinetic_energy": "F 95%", "motion": "bends Hf₂F₁₃ groups"}, {"frequency_cm-1": 121, "symmetry": "Bu (⊥ b)", "relative_intensity": 10, "raman_active": false, "kinetic_energy": "F 79%, Na 19%", "motion": "bends Hf₂F₁₃ groups"}, {"frequency_cm-1": 134, "symmetry": "Ag", "relative_intensity": null, "raman_active": true, "kinetic_energy": "Hf 57%, F 37%", "motion": "stretches Hf–F symmetrically"}, {"frequency_cm-1": 153, "symmetry": "Ag", "relative_intensity": null, "raman_active": true, "kinetic_energy": "F 59%, Na 29%"}, {"frequency_cm-1": 154, "symmetry": "Bu (⊥ b)", "relative_intensity": 0, "raman_active": false, "kinetic_energy": "Na 78%"}, {"frequency_cm-1": 158, "symmetry": "Bg", "relative_intensity": null, "raman_active": true, "kinetic_energy": "F 81%, Na 17%", "motion": "bends Hf₂F₁₃ groups"}, {"frequency_cm-1": 164, "symmetry": "Ag", "relative_intensity": null, "raman_active": true, "kinetic_energy": "Na 90%"}, {"frequency_cm-1": 167, "symmetry": "Bu (⊥ b)", "relative_intensity": 28, "raman_active": false, "kinetic_energy": "Na 82%, F 15%"}, {"frequency_cm-1": 172, "symmetry": "Au (∥ b)", "relative_intensity": 6, "raman_active": false, "kinetic_energy": "Na 89%"}, {"frequency_cm-1": 178, "symmetry": "Bg", "relative_intensity": null, "raman_active": true, "kinetic_energy": "F 72%, Na 19%", "motion": "bends Hf₂F₁₃ groups"}, {"frequency_cm-1": 185, "symmetry": "Bg", "relative_intensity": null, "raman_active": true, "kinetic_energy": "Na 66%, F 34%"}, {"frequency_cm-1": 185, "symmetry": "Bu (⊥ b)", "relative_intensity": 12, "raman_active": false, "kinetic_energy": "Na 61%, F 21%, Hf 18%"}, {"frequency_cm-1": 185, "symmetry": "Ag", "relative_intensity": null, "raman_active": true, "kinetic_energy": "Na 91%"}, {"frequency_cm-1": 198, "symmetry": "Ag", "relative_intensity": null, "raman_active": true, "kinetic_energy": "Na 83%"}, {"frequency_cm-1": 203, "symmetry": "Au (∥ b)", "relative_intensity": 11, "raman_active": false, "kinetic_energy": "Na 75%, F 24%"}, {"frequency_cm-1": 209, "symmetry": "Bu (⊥ b)", "relative_intensity": 85, "raman_active": false, "kinetic_energy": "Na 72%, F 27%"}, {"frequency_cm-1": 218, "symmetry": "Ag", "relative_intensity": null, "raman_active": true, "kinetic_energy": "Na 66%, F 33%"}, {"frequency_cm-1": 220, "symmetry": "Bg", "relative_intensity": null, "raman_active": true, "kinetic_energy": "Na 75%, F 25%"}, {"frequency_cm-1": 223, "symmetry": "Bu (⊥ b)", "relative_intensity": 13, "raman_active": false, "kinetic_energy": "Na 68%, F 20%"}, {"frequency_cm-1": 234, "symmetry": "Au (∥ b)", "relative_intensity": 28, "raman_active": false, "kinetic_energy": "Na 76%, F 19%"}, {"frequency_cm-1": 250, "symmetry": "Bu (⊥ b)", "relative_intensity": 100, "raman_active": false, "kinetic_energy": "F 58%, Na 29%", "motion": "bends Hf₂F₁₃ groups"}, {"frequency_cm-1": 255, "symmetry": "Au (∥ b)", "relative_intensity": 77, "raman_active": false, "kinetic_energy": "F 76%, Hf 22%", "motion": "bends Hf₂F₁₃ groups"}, {"frequency_cm-1": 256, "symmetry": "Bu (⊥ b)", "relative_intensity": 24, "raman_active": false, "kinetic_energy": "F 90%", "motion": "bends Hf₂F₁₃ groups"}, {"frequency_cm-1": 261, "symmetry": "Bg", "relative_intensity": null, "raman_active": true, "kinetic_energy": "F 87%", "motion": "bends Hf₂F₁₃ groups"}, {"frequency_cm-1": 265, "symmetry": "Ag", "relative_intensity": null, "raman_active": true, "kinetic_energy": "F 98%", "motion": "bends Hf₂F₁₃ groups"}, {"frequency_cm-1": 266, "symmetry": "Ag", "relative_intensity": null, "raman_active": true, "kinetic_energy": "F 72%, Hf 20%", "motion": "bends Hf₂F₁₃ groups"}, {"frequency_cm-1": 269, "symmetry": "Au (∥ b)", "relative_intensity": 0, "raman_active": false, "kinetic_energy": "F 94%", "motion": "bends Hf₂F₁₃ groups"}, {"frequency_cm-1": 275, "symmetry": "Bg", "relative_intensity": null, "raman_active": true, "kinetic_energy": "F 84%", "motion": "bends Hf₂F₁₃ groups"}, {"frequency_cm-1": 278, "symmetry": "Bu (⊥ b)", "relative_intensity": 40, "raman_active": false, "kinetic_energy": "F 61%, Na 28%", "motion": "bends Hf₂F₁₃ groups"}, {"frequency_cm-1": 292, "symmetry": "Au (∥ b)", "relative_intensity": 2, "raman_active": false, "kinetic_energy": "F 97%", "motion": "bends Hf₂F₁₃ groups"}, {"frequency_cm-1": 292, "symmetry": "Bu (⊥ b)", "relative_intensity": 6, "raman_active": false, "kinetic_energy": "F 72%, Na 23%", "motion": "bends Hf₂F₁₃ groups"}, {"frequency_cm-1": 318, "symmetry": "Ag", "relative_intensity": null, "raman_active": true, "kinetic_energy": "F 80%", "motion": "bends Hf₂F₁₃ groups"}, {"frequency_cm-1": 336, "symmetry": "Ag", "relative_intensity": null, "raman_active": true, "kinetic_energy": "F 96%", "motion": "bends Hf₂F₁₃ groups"}, {"frequency_cm-1": 341, "symmetry": "Bu (⊥ b)", "relative_intensity": 8, "raman_active": false, "kinetic_energy": "F 96%", "motion": "bends Hf₂F₁₃ groups"}, {"frequency_cm-1": 363, "symmetry": "Ag", "relative_intensity": null, "raman_active": true, "kinetic_energy": "F 99%", "motion": "bends Hf₂F₁₃ groups"}, {"frequency_cm-1": 367, "symmetry": "Bu (⊥ b)", "relative_intensity": 0, "raman_active": false, "kinetic_energy": "F 95%", "motion": "bends Hf₂F₁₃ groups"}, {"frequency_cm-1": 370, "symmetry": "Au (∥ b)", "relative_intensity": 22, "raman_active": false, "kinetic_energy": "F 98%", "motion": "stretches Hf–F antisymmetrically"}, {"frequency_cm-1": 392, "symmetry": "Bg", "relative_intensity": null, "raman_active": true, "kinetic_energy": "F 97%", "motion": "stretches Hf–F antisymmetrically"}, {"frequency_cm-1": 429, "symmetry": "Au (∥ b)", "relative_intensity": 45, "raman_active": false, "kinetic_energy": "F 96%", "motion": "stretches Hf–F antisymmetrically"}, {"frequency_cm-1": 445, "symmetry": "Bg", "relative_intensity": null, "raman_active": true, "kinetic_energy": "F 93%", "motion": "stretches Hf–F antisymmetrically"}, {"frequency_cm-1": 449, "symmetry": "Bu (⊥ b)", "relative_intensity": 69, "raman_active": false, "kinetic_energy": "F 93%", "motion": "stretches Hf–F antisymmetrically"}, {"frequency_cm-1": 449, "symmetry": "Au (∥ b)", "relative_intensity": 95, "raman_active": false, "kinetic_energy": "F 92%", "motion": "stretches Hf–F antisymmetrically"}, {"frequency_cm-1": 451, "symmetry": "Bg", "relative_intensity": null, "raman_active": true, "kinetic_energy": "F 97%", "motion": "stretches Hf–F antisymmetrically"}, {"frequency_cm-1": 458, "symmetry": "Bu (⊥ b)", "relative_intensity": 100, "raman_active": false, "kinetic_energy": "F 95%", "motion": "stretches Hf–F antisymmetrically"}, {"frequency_cm-1": 460, "symmetry": "Ag", "relative_intensity": null, "raman_active": true, "kinetic_energy": "F 88%", "motion": "stretches Hf–F antisymmetrically"}, {"frequency_cm-1": 483, "symmetry": "Bu (⊥ b)", "relative_intensity": 72, "raman_active": false, "kinetic_energy": "F 91%", "motion": "stretches Hf–F antisymmetrically"}, {"frequency_cm-1": 498, "symmetry": "Ag", "relative_intensity": null, "raman_active": true, "kinetic_energy": "F 86%", "motion": "stretches Hf–F antisymmetrically"}, {"frequency_cm-1": 557, "symmetry": "Ag", "relative_intensity": null, "raman_active": true, "kinetic_energy": "F 99%", "motion": "stretches Hf–F symmetrically"}, {"frequency_cm-1": 586, "symmetry": "Bu (⊥ b)", "relative_intensity": 9, "raman_active": false, "kinetic_energy": "F 99%", "motion": "stretches Hf–F"}]}, "structure": {"cell": {"a": 11.526, "b": 5.476, "c": 8.376, "beta": 97.25}, "sites": [["Na", "2a", 0, 0, 0], ["Na", "4i", 0.164, 0, 0.4278], ["Na", "4i", 0.2777, 0, 0.8456], ["Hf", "4i", 0.4268, 0, 0.2558], ["F", "2d", 0, 0.5, 0.5], ["F", "8j", 0.0619, 0.2618, 0.2498], ["F", "8j", 0.1337, 0.2741, 0.9303], ["F", "8j", 0.1814, 0.2624, 0.6429]], "relaxed_in": "r²SCAN", "starting_structure": "a measured one from the Crystallography Open Database"}, "ground_state": {"method": "r²SCAN", "program": "dft", "energy_above_hull_meV_per_atom": 0, "magnetic_order": "none"}, "notes_on_the_results": {"notes": ["The second strongest line, at 250 cm⁻¹, is 100% as strong as the strongest, so a small error could make them change places.", "The Born charges, as means over directions and each element's atoms, are 1.09 for Na, 4.22 for Hf and −1.07 for F. A line's dipole needn't follow from the mean Born charges, since their principal values run from −2.51 to −0.54 for F."]}, "run_times": {"this_property": ["r²SCAN DFPT Γ-point phonons, permittivity and Born charges with their ground state (20 atoms, 36 k-points, further k-points of its own for the field's response): 45 s on 16 vCPUs (Intel Xeon)."]}}